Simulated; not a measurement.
{"formula": "Pd4AuSn", "space_group": "C2/m", "property": "relaxed structure and formation energy", "method": {"name": "r²SCAN", "program": "dft", "known_error": "On alloys and other crystals with few anions or none in our tests, it missed measured formation enthalpies by 0.05 eV per atom and volumes by 1.5% on average. Its competing phases and elements may have used any of our builds. Put on one zero, their energies agreed within 0.13 meV per atom in nine of ten, but about one magnetic run in fifty ended in another state."}, "notes": ["A learned potential took the relaxation's first steps, and DFT finished it. No distortion of lower symmetry was looked for, except any that an order of spins or orbitals brings, so the crystal may be unstable against one.", "The values with spin–orbit coupling rest on a further run, with no atom moved. All the others leave it out.", "The hull is built from a list of measured and predicted phases of these elements, in the same method. Most of those were relaxed by a learned potential and then loosely by DFT, which in a few left the potential's cell as it was.", "In our tests the cohesive energies of 22 transition metals missed by 0.4 eV per atom on average, and a compound carries its elements' errors in proportion.", "The states at the Fermi level are averaged over about 0.1 eV.", "A label such as Pd1 counts that element's sites, in the structure's order.", "The formation energy is relative to fcc Pd (ferromagnetic in r²SCAN, unlike the real metal; the moments lower that metal by about 10 meV per Pd atom), fcc Au and grey Sn.", "Our list of phases has no other structure of this formula, so none was compared.", "r²SCAN puts grey tin, the reference for Sn, about 0.1 eV per atom too far below white tin, the metal (against the real difference in Mehl et al., arXiv:2010.07168). So a metal's formation energy can be about 0.1 eV too high for each Sn atom, as our fit to measured intermetallics also finds, with a wide scatter. That changes its energy above the hull only where elemental Sn is a competing phase."], "values": {"formation_energy_eV_per_atom": -0.34, "energy_above_hull_meV_per_atom": 42, "cohesive_energy_eV_per_atom": 4.19, "band_gap_eV": 0.0, "states_at_fermi_level_per_eV_per_atom": 0.42, "unenhanced_sommerfeld_coefficient_mJ_per_K2_per_mol_of_atoms": 0.98, "density_g_per_cm3": 12.76, "volume_Å3_per_atom": 16.09, "magnetic_order": "none", "formation_energy_with_spin_orbit_eV_per_atom": -0.339, "band_gap_with_spin_orbit_eV": 0.0, "states_at_fermi_level_with_spin_orbit_per_eV_per_atom": 0.43, "dimensions_of_bonding": 3, "is_polar": false, "nearest_neighbours_Å": {"Pd–Au": 2.8, "Pd–Sn": 2.8}, "neighbours": {"Pd1": "2 Sn at 2.80 Å, 3 Au (2 at 2.81 and 1 at 2.85 Å) and 7 Pd at 2.81 to 2.92 Å [cuboctahedron]", "Pd2": "2 Au at 2.80 Å, 3 Sn (2 at 2.81 and 1 at 2.85 Å) and 7 Pd (3 at 2.82, 2 at 2.83 and 2 at 2.92 Å) [cuboctahedron]", "Au": "10 Pd (4 at 2.80, 4 at 2.81 and 2 at 2.85 Å) and 2 Sn at 2.92 Å [cuboctahedron]", "Sn": "10 Pd (4 at 2.80, 4 at 2.81 and 2 at 2.85 Å) and 2 Au at 2.92 Å [cuboctahedron]"}, "lowest_mixture_of_other_formulas": [{"formula": "Pd5Au2Sn", "space_group": "I4/mmm", "share_of_atoms": 0.667, "formation_energy_eV_per_atom": -0.322, "structure_is_from": "Alexandria"}, {"formula": "Pd3Sn", "space_group": "Pm-3m", "share_of_atoms": 0.333, "formation_energy_eV_per_atom": -0.5, "structure_is_from": "the Materials Project"}], "energy_above_that_mixture_meV_per_atom": 42}, "structure": {"cell": {"a": 4.871, "b": 8.514, "c": 4.847, "beta": 106.2}, "sites": [["Pd", "4g", 0, 0.3349, 0], ["Pd", "4h", 0, 0.1658, 0.5], ["Au", "2a", 0, 0, 0], ["Sn", "2d", 0, 0.5, 0.5]], "relaxed_in": "r²SCAN", "before_relaxation": {"source": "a calculated one from the Alexandria database", "space_group": "C2/m", "cell": {"a": 4.871, "b": 8.719, "c": 4.859, "beta": 105.6}, "sites": [["Pd", "4g", 0, 0.3343, 0], ["Pd", "4h", 0, 0.1652, 0.5], ["Au", "2a", 0, 0, 0], ["Sn", "2d", 0, 0.5, 0.5]]}}, "notes_on_the_results": {"notes": ["No lower state came from starting with parallel spins."]}, "run_times": {"relaxation_and_ground_state": ["The learned potential PET-MAD, first guess at the structure, which DFT may not use (6 atoms): 9 s on 4 vCPUs (Intel Xeon).", "r²SCAN single point, 5 runs (6 atoms): from 10 s (96 k-points, spin-polarised) to 20 s (10×10×10 k-mesh) on 4 vCPUs (AMD EPYC), summing to 67 s.", "r²SCAN relaxation, 2 runs (6 atoms): 11 s (432 k-points, 5 steps) and 12 s (10×10×10 k-mesh, 4 steps) on 16 vCPUs (AMD EPYC).", "r²SCAN single point with band energies (6 atoms, 8×8×8 k-mesh, bands at 617 k-points): 10 s on 16 vCPUs (AMD EPYC).", "r²SCAN single point with density of states (6 atoms, 192 k-points, 1,536-point k-mesh for the density of states): 8 s on 16 vCPUs (AMD EPYC).", "r²SCAN+SOC single point with density of states (6 atoms, 192 k-points, 1,536-point k-mesh for the density of states): 37 s on 16 vCPUs (AMD EPYC).", "Together these used 26 vCPU-minutes."]}}